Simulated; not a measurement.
{"formula": "Ti6NbIn3", "space_group": "P2_1/m", "property": "orbital make-up of the electronic states", "method": {"name": "r²SCAN, with Löwdin's projections of the states", "program": "our DFT code", "known_error": "In our tests on 61 crystals, our DFT code and VASP agreed within 0.05 eV on a centre and 1 point on a share nine times in ten, but another choice of orbitals often changes a share by 10 to 60% of itself, and typically moves a centre by 0.1 eV, or by 0.3 for an early metal's d and 0.7 for a metal's p."}, "notes": ["Our DFT code projects the states on free atoms' orbitals, made orthogonal by Löwdin's method, and our own script averages over energy, so counts and shares are approximate.", "A shell's centre is the mean energy of the middle 80% of its filled states, over all its element's atoms, and its marks are the means around their 10% and 90% points. Its count includes its share of the bonds, so a formally empty shell has one too.", "Energies are from the Fermi level, and states are counted down to −17 eV. A shell may have gaps between its marks, so its centre is a mean and needn't be a level. Weight in a distant band can pull a mark far out, and the centre too.", "Densities of states are of both spins, and are converged to about 5%, except beside narrow peaks and in dips. Those at the Fermi level are averaged over about 0.1 eV, so beside a steep edge they take in its tail.", "The rest of the states lies in shells that aren't named, such as most elements' outer s, or in no orbital, as between the atoms. Most metals' empty p shells aren't projected on, so their neighbours' counts and shares take in part of that weight.", "These states are calculated without spin–orbit coupling, which would split In 5p.", "The remaining notes are on the crystal's structure and ground state.", "r²SCAN can give a metal moments that are too large, or that the real one lacks, and can choose the wrong order."], "values": {"filled_shells": {"Ti 3d": {"electrons_per_atom": 2.9, "centre_eV": -1.23, "lower_mark_eV": -3.2, "upper_mark_eV": -0.3}, "Nb 4d": {"electrons_per_atom": 4.5, "centre_eV": -1.38, "lower_mark_eV": -2.8, "upper_mark_eV": -0.4}, "In 5s": {"electrons_per_atom": 1.2, "centre_eV": -6.1, "lower_mark_eV": -8.1, "upper_mark_eV": -3.0}, "In 5p": {"electrons_per_atom": 2.6, "centre_eV": -2.57, "lower_mark_eV": -5.8, "upper_mark_eV": -0.7}}, "states_at_the_fermi_level_per_eV_per_atom": 0.63, "mean_states_per_eV_per_atom_in_ranges_from_the_fermi_level": {"−1.5 to 0 eV": 1.15, "−0.3 to 0 eV": 0.8, "0 to 0.3 eV": 0.72, "0 to 1.5 eV": 1.04}, "shares_at_the_fermi_level_percent": {"Ti 3d": 78, "In 5p": 8, "Nb 4d": 8, "the rest": 6}, "states_at_the_fermi_level_per_eV_per_atom_of_its_element": {"Ti 3d": 0.82, "Nb 4d": 0.5, "In 5s": 0.009, "In 5p": 0.17}}, "structure": {"cell": {"a": 8.124, "b": 4.726, "c": 10.093, "beta": 106.89}, "sites": [["Ti", "2e", 0.0537, 0.25, 0.3853], ["Ti", "2e", 0.1537, 0.25, 0.6931], ["Ti", "2e", 0.2297, 0.25, 0.9842], ["Ti", "2e", 0.4564, 0.25, 0.5863], ["Ti", "2e", 0.6635, 0.25, 0.1965], ["Ti", "2e", 0.8714, 0.25, 0.8072], ["Nb", "2e", 0.9488, 0.25, 0.1022], ["In", "2e", 0.3446, 0.25, 0.2825], ["In", "2e", 0.5516, 0.25, 0.8946], ["In", "2e", 0.7693, 0.25, 0.4935]], "relaxed_in": "r²SCAN", "starting_structure": "a calculated one from the Alexandria database"}, "ground_state": {"method": "r²SCAN", "program": "our DFT code", "energy_above_hull_meV_per_atom": 22, "magnetic_order": "ferrimagnetic"}, "notes_on_the_results": {"notes": ["Within 1.5 eV of the Fermi level the density of states, per eV and atom and averaged over about 0.1 eV, is highest (1.63) at the upper end of that range. Within 1.5 eV of the Fermi level it is lowest (0.63) at the Fermi level."]}, "run_times": {"this_property": ["Our DFT code, r²SCAN single point with density of states (20 atoms, 160 k-points, 882-point k-mesh for the density of states, spin-polarised): 2.8 min on 16 vCPUs (AMD EPYC)."]}}